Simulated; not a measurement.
{"formula": "MoGa4", "space_group": "Im-3m", "property": "Bader charges", "method": {"name": "r²SCAN, with Bader's analysis of the density", "program": "our DFT code", "known_error": "In our tests on over 100 crystals, our DFT code's and VASP's mean charges of an element differed by 0.01 e in the median, and by about 0.3 e at most, in perchlorates, where our DFT code's match a calculation with all the electrons."}, "notes": ["A Bader charge is not an oxidation state: in a salt it's usually smaller, and in an alloy it also counts how the atoms share the space.", "Our own script averages the atoms' charges, and gives any maximum of the density on a bond between two like atoms of a non-metal or metalloid to those atoms.", "Electrons between the atoms, as in an electride, count as an atom's unless the density has a maximum there."], "caution": "The crystal's structure or ground state is in some doubt; see the notes after the results.", "structure": {"cell": {"a": 5.835}, "sites": [["Mo", "2a", 0, 0, 0], ["Ga", "8c", 0.25, 0.25, 0.25]], "relaxed_in": "r²SCAN", "starting_structure": "a calculated one, made by putting other elements into a structure from the Materials Project or the Crystallography Open Database and relaxing it with the learned potential PET-OMat"}, "values": {"mean_charges_e": {"Mo": -0.09, "Ga": 0.02}, "mean_basin_volumes_Å3": {"Mo": 18.3, "Ga": 20.2}}, "ground_state": {"method": "r²SCAN", "program": "our DFT code", "energy_above_hull_meV_per_atom": 0, "magnetic_order": "none"}, "notes_on_the_results": {"notes": ["The remaining notes are on the crystal's structure and ground state.", "Learned potentials relaxed some other structures of this formula and put them higher, and DFT didn't calculate them, so one may still be lower.", "The ground state's bands, in r²SCAN, touch or overlap only slightly, and that functional can close a real gap."]}, "run_times": {"this_property": ["Our DFT code, r²SCAN single point with Bader charges (5 atoms, 10×10×10 k-mesh): 24 s on 4 vCPUs (AMD EPYC)."]}}